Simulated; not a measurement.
{"formula": "Mg2Al4Si5O18", "space_group": "Cccm", "property": "point defect", "of": {"defect": "F on O's site", "site": ["O", "8l", 0.2499, 0.5435, 0]}, "method": {"name": "HSE06 supercell at one k-point, with the atoms held where r²SCAN left them after a search in PBEsol, and corrected for its size", "program": "VASP 6.6.1, with our DFT code for the band gap and the permittivities, and pydefect 0.10.1 for the correction", "known_error": "Twenty donors' levels were 0.13 eV from measured ones on average, but the eight deeper than 0.1 eV were 0.3 off and the worst 1.2."}, "notes": ["Only the nearest neighbours are listed, so longer bonds may be left out.", "The remaining notes are on the crystal's structure and ground state.", "The gap in r²SCAN is typically 20 to 30% too narrow, by our tests."], "caution": "Some of these results are doubtful; see the notes after them.", "structure": {"cell": {"a": 9.721, "b": 17.09, "c": 9.37}, "sites": [["Mg", "8h", 0, 0.1624, 0.25], ["Al", "8k", 0.25, 0.25, 0.25], ["Al", "8l", 0.1916, 0.0508, 0], ["Si", "4a", 0, 0, 0.25], ["Si", "8l", 0.0781, 0.3071, 0], ["Si", "8l", 0.2381, 0.6355, 0], ["O", "8l", 0.0797, 0.6648, 0], ["O", "8l", 0.1851, 0.3774, 0], ["O", "8l", 0.2499, 0.5435, 0], ["O", "16m", 0.0836, 0.0625, 0.1511], ["O", "16m", 0.1028, 0.2524, 0.1413], ["O", "16m", 0.189, 0.1737, 0.3584]], "relaxed_in": "r²SCAN", "starting_structure": "a calculated one from the Materials Project"}, "values": {"host_band_gap_eV": 6.72, "stable_charges": [1, -1], "transition_levels": [{"charges": "+1/-1", "above_valence_band_eV": 5.14, "below_conduction_band_eV": 1.59}]}, "ground_state": {"method": "r²SCAN", "program": "our DFT code", "energy_above_hull_meV_per_atom": 0, "magnetic_order": "none"}, "notes_on_the_results": {"notes": ["Charges from +1 to −1 were calculated, in a supercell of 116 atoms whose images lie 9.7 Å apart. There, at one mean-value k-point, away from Γ, VASP relaxed 14 defect structures with PBEsol, and then, with r²SCAN, the best at each charge that the defect held. A relaxation stops, often at its first step in the second functional, once it is predicted to gain under 4 meV more in the first or 8 meV in the second, and that gain is counted. One that runs out of steps may have up to 50 meV left. The size correction (after Kumagai and Oba) uses a static permittivity of 4.4 to 5.0 by axis. Of three sites it is on the one that is lowest at a charge of +1, by 0.30 and 0.37 eV in PBEsol. Its other charges were started only there, and on another site its levels may differ. Of the six sites that O has, only three were calculated.", "VASP then ran HSE06 on three of the defect's structures and on the perfect cell, with the atoms held. Those are the states that were stable in r²SCAN or might become so, and the hybrid hasn't tested any other charge. The valence-band top is the perfect cell's highest level, moved by r²SCAN's step from its k-point to the true top, and the gap of 6.7 eV is HSE06's by our DFT code.", "As the Fermi level rises through the gap, the defect's charge goes from +1 to −1. (+1/−1) lies 5.14 eV above the valence-band top and 1.59 eV below the conduction-band bottom. It takes more than one electron at once (negative U), and there the charge 0 lies 0.63 eV higher.", "Counting from the valence-band top, the study from r²SCAN's energies, in the same gap, has (+1/−1) at 5.11 eV.", "At a charge of +1, it has 1 Si at 1.69 Å and 1 Al at 1.86 Å, where O had 1 Si at 1.58 Å and 1 Al at 1.71 Å. At a charge of −1, it has 1 Al at 1.76 Å, where O had 1 Si at 1.58 Å and 1 Al at 1.71 Å (of which 1 Si is now 2.77 Å away), and lies 1.9 Å off the site.", "HSE06 often makes so wide a gap too narrow, by a few tenths of an eV or, in the widest, by over 2 eV, so levels may lie further from one edge or both than is given, and one just inside the true gap may be missed.", "The remaining notes are on the crystal's structure and ground state.", "Learned potentials relaxed some other structures of this formula and put them higher, and DFT didn't calculate them, so one may still be lower."]}, "run_times": {"this_property": ["Our DFT code, r²SCAN single point (58 atoms, 16 k-points): 33 s on 4 vCPUs (AMD EPYC).", "Our DFT code, HSE06 single point with band energies (58 atoms, 8 k-points, bands at 1 k-point): 2.2 min on 32 vCPUs (AMD EPYC).", "Our DFT code, r²SCAN single point with band energies (58 atoms, 3×3×3 k-mesh, bands at 4 k-points): 15 s on 16 vCPUs (AMD EPYC).", "Our DFT code, r²SCAN DFPT Γ-point phonons, permittivity and Born charges with their ground state (58 atoms, 16 k-points, further k-points of its own for the field's response): 4.8 min on 16 vCPUs (AMD EPYC).", "pydefect, finite-size charge corrections, 15 runs: 2 to 4 s each on 4 vCPUs (AMD EPYC), summing to 48 s.", "Its runs, timed or not, include those on the perfect crystal, and the semilocal search for the defect's structures."]}}